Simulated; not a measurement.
{"formula": "La3Ni4Ge4", "space_group": "Immm", "property": "vacancy", "of": {"defect": "Ni vacancy", "site": ["Ni", "4j", 0.5, 0, 0.0998], "charge": 0}, "method": {"name": "r²SCAN supercell, relaxed in a fixed cell", "program": "dft", "known_error": "In 25 pure metals the vacancy's energy was 0.3 eV from the measured one on average and up to 1.1 eV off; no alloy or metallic compound was checked, and of magnetic compounds only two oxides, whose O vacancies were 0.3 and 0.9 eV too high."}, "notes": ["It is in a supercell of 55 atoms that repeats every 9.4 Å.", "In the compound the chemical potential of Ni is at most its element's, and wherever it is lower, the vacancy costs less by as much.", "An element's sites are numbered in the order in which the structure lists them."], "values": {"formation_energy_with_its_atom_put_in_its_element_eV": 0.8, "the_same_with_no_atom_moved_eV": 0.91, "element_as": "ferromagnetic fcc Ni (space group Fm-3m)", "change_of_net_moment_muB": 0.0}, "structure": {"cell": {"a": 4.232, "b": 4.197, "c": 23.947}, "sites": [["La", "2a", 0, 0, 0], ["La", "4j", 0.5, 0, 0.3489], ["Ni", "4i", 0, 0, 0.2483], ["Ni", "4j", 0.5, 0, 0.0998], ["Ge", "4i", 0, 0, 0.4461], ["Ge", "4j", 0.5, 0, 0.2005]], "relaxed_in": "r²SCAN", "starting_structure": "a calculated one from the Open Quantum Materials Database"}, "ground_state": {"method": "r²SCAN", "program": "dft", "energy_above_hull_meV_per_atom": 0, "magnetic_order": "none"}, "notes_on_the_results": {"notes": ["Of the sites that DFT relaxed, the cheapest is Ni2.", "Relaxing moves the nearest atoms: 3 Ge by 0.08 to 0.20 Å outwards.", "A learned potential (PET-OMat) gave DFT its first guesses, and found no other low minimum by pushing the atoms around this vacancy. Also relaxed: Ni1, 0.04 eV higher (its largest move is Ge's 0.13 Å)."]}, "run_times": {"this_property": ["The learned potential PET-OMat, relaxations of a supercell with a vacancy (54 atoms, 2 defect positions): 44 s on 16 vCPUs (AMD EPYC).", "r²SCAN relaxation in a fixed cell, 3 runs (18 k-points): from 73 s (54 atoms, 4 steps) to 87 s (54 atoms, 5 steps) on 16 vCPUs (AMD EPYC), summing to 4.0 min.", "r²SCAN single point, 9 runs: from 28 s (11 atoms, 720 k-points) to 9.3 min (54 atoms, 144 k-points) on 16 vCPUs (AMD EPYC), summing to 25 min.", "r²SCAN single point (11 atoms, 90 k-points): 16 s on 4 vCPUs (AMD EPYC).", "Together these used 7.9 vCPU-hours.", "Its runs, timed or not, include those on the perfect crystal, but not any shared ones behind its element's energy."]}}